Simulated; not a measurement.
{"formula": "K5GaI6", "space_group": "C2/m", "property": "electric field gradients and quadrupole couplings", "method": {"name": "r²SCAN+rVV10", "program": "dft", "known_error": "In our tests on 74 crystals, 83 quadrupole couplings of various elements lay typically 10% from the measured ones, and within 25% four times in five, though small ones can be far off."}, "notes": ["The gradients are for atoms at rest. Vzz is the tensor's principal value of largest size. A coupling is the size of eQVzz/h, for the isotope's tabulated quadrupole moment Q (Stone, IAEA, INDC(NDS)-0833, 2021). A site's number counts its element's sites in the structure's order.", "Spin–orbit coupling is left out, which can move the gradients at and beside I. In our tests it moved some heavy elements' by next to nothing, and Bi's in Bi₂Se₃ by over half.", "The remaining notes are on the crystal's structure and ground state.", "The gap of a halide in r²SCAN+rVV10 is typically 25 to 35% too narrow, by our tests."], "caution": "Some of these results are doubtful; see the notes after them.", "values": {"sites": {"K1": {"Vzz_1e21_V_per_m2": 0.45, "asymmetry": 0.93, "isotope": "39K", "quadrupole_coupling_size_MHz": 0.65, "highest_NQR_line_MHz": 0.369}, "K2": {"Vzz_1e21_V_per_m2": -0.26, "asymmetry": 0.32, "isotope": "39K", "quadrupole_coupling_size_MHz": 0.38, "highest_NQR_line_MHz": 0.193}, "K3": {"Vzz_1e21_V_per_m2": 0.19, "asymmetry": 0.01, "isotope": "39K", "quadrupole_coupling_size_MHz": 0.277, "highest_NQR_line_MHz": 0.139}, "Ga": {"Vzz_1e21_V_per_m2": -0.087, "asymmetry": 0.26, "isotope": "69Ga", "quadrupole_coupling_size_MHz": 0.36, "highest_NQR_line_MHz": 0.182}, "I1": {"Vzz_1e21_V_per_m2": 6.51, "asymmetry": 0.19, "Vzz_axis": "along its bonds to Ga and K", "isotope": "127I", "quadrupole_coupling_size_MHz": 108, "highest_NQR_line_MHz": 32.3}, "I2": {"Vzz_1e21_V_per_m2": 6.4, "asymmetry": 0.11, "Vzz_axis": "along its bonds to Ga and K", "isotope": "127I", "quadrupole_coupling_size_MHz": 106, "highest_NQR_line_MHz": 31.9}}}, "structure": {"cell": {"a": 8.49, "b": 14.705, "c": 8.49, "beta": 109.49}, "sites": [["K", "2a", 0, 0, 0], ["K", "4g", 0, 0.3311, 0], ["K", "4h", 0, 0.166, 0.5], ["Ga", "2d", 0, 0.5, 0.5], ["I", "4i", 0.2586, 0, 0.7446], ["I", "8j", 0.2429, 0.3381, 0.7436]], "relaxed_in": "r²SCAN+rVV10", "starting_structure": "a calculated one from the Alexandria database"}, "ground_state": {"method": "r²SCAN+rVV10", "program": "dft", "energy_above_hull_meV_per_atom": 39, "magnetic_order": "none"}, "notes_on_the_results": {"notes": ["By Löwdin's projections, I1's p orbital along the axis of Vzz holds 1.83 electrons, and the two across it 1.91 each on average; I2's p orbital along the axis of Vzz holds 1.83 electrons, and the two across it 1.91 each on average. These counts move charge from anions to cations, so they compare only between sites with like neighbours, and to about 0.03 electron. In our tests an imbalance of under 0.2 electron followed the gradient poorly.", "Where the asymmetry is near 1, Vzz's sign and axis say little."]}, "run_times": {"this_property": ["r²SCAN+rVV10 single point with electric field gradients (12 atoms, 84 k-points): 15 s on 16 vCPUs (Intel Xeon).", "r²SCAN+rVV10 single point (12 atoms, 84 k-points): 24 s on 16 vCPUs (Intel Xeon).", "Together these used 10 vCPU-minutes."]}}